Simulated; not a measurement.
{"formula": "CrVMo2O6", "space_group": "R3", "property": "magnetic ordering temperature, exchange couplings and magnons", "method": {"name": "r²SCAN linear response, with a classical Monte Carlo", "program": "Our DFT code and UppASD 6.0.2"}, "notes": ["These values belong to the calculated collinear order, which may well not be the real one, and another order would have others.", "The spins are turned slightly, with all the electrons free to relax, and the energy is mapped on E = −Σ J e·e over pairs of unit vectors, so a positive J favours parallel spins.", "The response leaves out the U with which the crystal was relaxed.", "The Curie–Weiss temperature is much rougher than an ordering temperature, and can have the wrong sign where couplings compete.", "A coupling's neighbours are the number of such pairs that an atom of its first site has, on average.", "An element's sites are numbered as they come in the structure.", "The remaining notes are on the crystal's structure and ground state.", "In r²SCAN+U, our DFT code puts Mo₂O₃, of which our lists have no measured sample, 0.2 eV per Mo below a mixture of Mo and MoO₂, with the metal at its fitted energy. VASP, whose U acts on other orbitals, puts it 0.1 eV above. So the energy of a reaction in which trivalent Mo changes its valence is unsure by a few tenths of an eV per Mo, which can bear on the energy above the hull.", "The gap in r²SCAN+U may be too narrow, but a U on Mo or W can also open a gap in a crystal that is really a metal.", "r²SCAN+U can choose the wrong magnetic order, or give one to a crystal that really has none."], "caution": "Some of these results are doubtful; see the notes after them.", "structure": {"cell": {"a": 5.167, "c": 14.234}, "sites": [["Cr", "3a", 0, 0, 0], ["V", "3a", 0, 0, 0.4971], ["Mo", "3a", 0, 0, 0.1941], ["Mo", "3a", 0, 0, 0.6923], ["O", "9b", 0.0112, 0.3705, 0.2615], ["O", "9b", 0.0219, 0.7051, 0.0935]], "relaxed_in": "r²SCAN+U (U = 1 eV on Cr, 1 eV on V and 2.7 eV on Mo)", "starting_structure": "a calculated one from the Alexandria database"}, "values": {"neel_temperature_K": 338, "mean_field_temperature_K": 606, "curie_weiss_temperature_K": -514, "model_keeps_the_order": true, "magnon_bandwidth_meV": null, "mean_spins_with_what_they_induce_μB": {"Cr": 2.85, "V": 1.9, "Mo1": 2.55, "Mo2": 2.44}, "chief_couplings": [{"pair": "Cr–Mo1", "distance_Å": 2.76, "neighbours": 1, "spins": "opposed", "J_meV": -47.5}, {"pair": "Cr–Mo1", "distance_Å": 3.58, "neighbours": 3, "spins": "parallel", "J_meV": 5.6}, {"pair": "V–Mo2", "distance_Å": 2.78, "neighbours": 1, "spins": "parallel", "J_meV": 8.8}, {"pair": "V–Mo2", "distance_Å": 3.57, "neighbours": 3, "spins": "opposed", "J_meV": 7.6}, {"pair": "Cr–Mo2", "distance_Å": 3.01, "neighbours": 3, "spins": "opposed", "J_meV": -29.0}, {"pair": "V–Mo1", "distance_Å": 3.01, "neighbours": 3, "spins": "opposed", "J_meV": -45.8}, {"pair": "Mo1–Mo2", "distance_Å": 3.8, "neighbours": 3, "spins": "opposed", "J_meV": -10.6}]}, "ground_state": {"method": "r²SCAN+U", "program": "our DFT code", "energy_above_hull_meV_per_atom": 29, "magnetic_order": "antiferromagnetic", "kind_of_order_is_decided_in_this_method": false}, "notes_on_the_results": {"notes": ["In this calculation it is an insulator.", "All of one atom's couplings add up to: Cr +151, V +121, Mo1 +216, Mo2 +97.9 meV. In such a sum each counts as positive where it favours this order. The model fades them out between 7 and 14 Å, and each sum is of the faded ones, though the chief couplings are given whole. In the model, parallel spins lie 139 meV per spin above this order, with the structure held.", "This order isn't quite stable in the model, but cooling it in UppASD finds nothing that is lower by a thousandth of its energy.", "In one direction its order has next to no stiffness, since its layers or chains are hardly coupled or since couplings cancel, and a lone layer or chain of such spins never quite orders. So the Monte Carlo's figure is only an estimate: the temperature at which the order spreads across the finite sample that was simulated, or across one of its layers. Whether and where the real crystal orders would depend on its anisotropy and on quantum fluctuations, which are left out.", "Since this order isn't stable in the model, it has no magnons.", "The response is on a k-mesh of 196 points, with a smearing of 0.05 eV.", "Moments on 4d and 5d elements, here Mo, often shrink when they're turned far, which this model leaves out.", "With the same couplings, quantum spins that all had one S would have mean-field and Curie–Weiss temperatures (S + 1)/S times as large as these classical ones. But the model's moments differ in size, and if the real spins do too, no such factor holds.", "For Cr, Mn, Fe and Ni, r²SCAN's couplings are usually too strong (judging by Alaei et al., arXiv:2504.15764). Classical spins order too low, which partly hides that in the temperature.", "The remaining notes are on the crystal's structure and ground state.", "The magnetic order is undecided, since the lowest states are too close to rank with confidence."]}, "run_times": {"this_property": ["Our DFT code, r²SCAN single point (20 atoms, 81 k-points, spin-polarised, light settings): 48 s on 4 vCPUs (AMD EPYC).", "Our DFT code, r²SCAN single point with exchange couplings (20 atoms, 196 k-points, spin-polarised): 10 min on 16 vCPUs (Intel Xeon).", "UppASD, classical Heisenberg Monte Carlo temperature scan with the model's ground state (8 spins and 1,680 couplings per cell, supercells of some thousands of spins): 9.2 min on 2 vCPUs (AMD EPYC).", "Together these used 3.1 vCPU-hours."]}}